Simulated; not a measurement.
{"formula": "TaTe5", "space_group": "Cmcm", "property": "surface energy and work function", "of": {"face": "(0 0 1)", "termination": "Te, with Te at 1.16 Å and TaTe at 2.55 Å beneath it as cut"}, "method": {"name": "r²SCAN+rVV10 on a slab", "program": "dft", "known_error": "In our r²SCAN tests, work functions were 0.2 eV too low on average and up to 0.7 (37 faces of 16 crystals), and five elements' mean surface energies within 21% of measurement; compounds' are untested."}, "notes": ["The surface stress is rough: in our test on one face of a metal, it went from 0.8 to 1.9 N/m with the mesh and the thickness.", "Layers, chains or molecules can stay where the learned potential left them, with forces under the limit, so the outer atoms' moves are unsure.", "The cut breaks 7.4 Te–Te (3.00 Å) bonds per nm², besides 7.4 Te–Te (3.47 Å) contacts, for the two new faces together.", "The slab is bare and stoichiometric. A learned potential (PET-OMat) chose its cut and starting positions, from which r²SCAN+rVV10 relaxed it. A reconstruction may have been missed, and no other thickness was tried.", "The values leave out spin–orbit coupling."], "values": {"surface_energy_J_per_m2": 0.24, "work_function_eV": 4.77, "tensile_surface_stress_averaged_over_directions_N_per_m": 0.7, "outer_atoms_move_out_from_slab_middle_A": {"Te": 0.0}}, "structure": {"cell": {"a": 3.796, "b": 14.282, "c": 13.955}, "sites": [["Ta", "4c", 0, 0.1987, 0.25], ["Te", "4c", 0, 0.8477, 0.25], ["Te", "8f", 0, 0.2984, 0.0669], ["Te", "8f", 0, 0.4165, 0.6501]], "relaxed_in": "r²SCAN+rVV10", "starting_structure": "a calculated one from the Alexandria database", "slab": {"atoms": 12, "thickness_A": 14.0, "surface_cell": {"a": 3.8, "b": 7.39, "gamma": 75.1}}}, "ground_state": {"method": "r²SCAN+rVV10", "program": "dft", "energy_above_hull_meV_per_atom": 67, "magnetic_order": "none"}, "run_times": {"this_property": ["The learned potential PET-OMat, first guess at the structure, which DFT may not use (12 atoms): 10 s on 4 vCPUs (AMD EPYC).", "The learned potential PET-OMat, screening and relaxations of candidate slabs, 3 runs (at most 112 atoms): from 43 s (1 face) to 4.0 min (14 faces) on 16 vCPUs, summing to 5.8 min.", "r²SCAN+rVV10 relaxation in a fixed cell (24 atoms, 30 k-points, cell with vacuum, 5 steps): 84 s on 4 vCPUs (Intel Xeon 6975P-C).", "r²SCAN+rVV10 relaxation in a fixed cell, 2 runs (cell with vacuum, 12 steps): 57 s (12 atoms, 50 k-points) and 3.3 min (24 atoms, 30 k-points) on 16 vCPUs (Intel Xeon).", "r²SCAN+rVV10 single point, 3 runs: from 1.9 min (24 atoms, 60 k-points, cell with vacuum) to 5.8 min (12 atoms, 660 k-points) on 4 vCPUs (Intel Xeon), summing to 12 min.", "r²SCAN+rVV10 single point, 3 runs: from 34 s (12 atoms, 120 k-points, cell with vacuum) to 2.5 min (24 atoms, 60 k-points, cell with vacuum) on 16 vCPUs (Intel Xeon), summing to 3.7 min.", "Together these used 4.6 vCPU-hours.", "These runs were for 3 cuts of its faces together."]}}